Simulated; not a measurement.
{"formula": "La2TiN3H", "space_group": "Immm", "property": "refractive index and optical absorption", "method": {"name": "r²SCAN by independent particles, moved to HSE06's gap, without excitons, local fields, phonons or spin–orbit coupling", "program": "dft", "known_error": "In our tests on 54 crystals with direct gaps over 1.2 eV, it missed the refractive index measured below the gap by 3% on average, while Abbe numbers were about a quarter too high, and absorption near the edge was often only half the measured."}, "notes": ["Coordinates of k are in the reciprocal axes of the conventional cell."], "caution": "Some of these results are doubtful; see the notes after them.", "structure": {"cell": {"a": 3.722, "b": 3.98, "c": 12.973}, "sites": [["La", "4i", 0, 0, 0.3513], ["Ti", "2a", 0, 0, 0], ["N", "2d", 0.5, 0, 0.5], ["N", "4i", 0, 0, 0.1595], ["H", "2b", 0, 0.5, 0.5]], "relaxed_in": "r²SCAN", "starting_structure": "a calculated one, made by putting other elements into a structure from the Materials Project or the Crystallography Open Database and relaxing it with the learned potential PET-OMat"}, "values": {"refractive_index_at_long_wavelengths": 3.23, "electronic_permittivity": 10.4, "refractive_index_at_589_nm": 3.72, "refractive_index_at_589_nm_by_polarisation": {"along a": 3.15, "along b": 3.49, "along c": 4.43}, "birefringence_at_long_wavelengths": 0.609, "birefringence_at_589_nm": 1.278, "abbe_number": null, "onset_of_direct_absorption_at_1_per_μm_eV": 0.88, "onset_above_band_gap_eV": 0.01, "onset_of_direct_absorption_at_10_per_μm_eV": 1.95, "direct_absorption_at_589_nm_per_μm": 13, "efficiency_of_an_ideal_solar_cell_0.5_μm_thick_by_direct_absorption_percent": 25.0}, "ground_state": {"method": "r²SCAN", "program": "dft", "energy_above_hull_meV_per_atom": 0, "magnetic_order": "none"}, "notes_on_the_results": {"notes": ["Every transition is moved up by 0.59 eV, which makes the least direct gap 0.88 eV, as in HSE06. That is also its band gap.", "The transition across r²SCAN's least direct gap, at the zone-boundary point k = (0.5, 0, 0.5), is weak: its Kane energy 2|p|²/m is 0.30 eV, as a mean over polarisations (0.00 along a, 0.90 along b and 0.00 along c). The first transition at that point whose mean Kane energy is 1 eV or more lies 0.74 eV higher.", "Some polarisation reaches 1 per μm at 0.88 eV, and at 1.48 eV all of them do, a spread of 0.60 eV. By axis, it is first reached at 1.45 eV along a, 0.88 eV along b and 1.48 eV along c. In between, the strongest absorption falls back to 1.4 per μm, at 1.46 eV.", "Up to 8 eV, the mean ε₂, smoothed by 0.1 eV, has peaks of 1.2 at 1.0 eV, 10 at 2.6 eV, 7.7 at 5.4 eV and 8.8 at 7.0 eV.", "Light of 589 nm lies above the direct gap, so the index there is the real part of a complex one, which we haven't tested and which can change fast with the wavelength. The mean index rises by 0.0870 from 656 to 486 nm, for an Abbe number of 31.3, which doesn't count, since the crystal absorbs at or near those wavelengths.", "Sunlight (AM1.5G) offers 52.1 mA/cm² above the band gap of 0.88 eV, of which a film 500 nm thick on a mirror, with no reflection at its front, absorbs 46.4. With only the radiative loss of a perfect absorber with that gap, a film's efficiency would be 25.0%. That is as uncertain as the absorption near the edge.", "The shift exceeds the gap that it corrects, so the strength of the absorption near the edge is uncertain. r²SCAN misplaces the f levels of La, so the transitions from or to them are unreliable.", "The onsets share the error of HSE06's gap. In our tests on 27 semiconductors to which it gave under 1 eV, HSE06 missed the measured gap by 0.2 eV on average.", "The remaining notes are on the crystal's structure and ground state.", "In r²SCAN, a gap as narrow as this crystal's is often half the real one, or less."]}, "run_times": {"this_property": ["HSE06 single point with band energies, 2 runs (7 atoms, 147 k-points): 13 s (bands at 5 k-points) and 16 s (bands at 4 k-points) on 16 vCPUs (Intel Xeon).", "HSE06 single point (7 atoms, 147 k-points): 20 s on 16 vCPUs (Intel Xeon).", "r²SCAN single point with independent-particle optics (7 atoms, 336 k-points, 84-point k-mesh for the optics, 76 bands, k·p interpolation between the k-points): 67 s on 4 vCPUs (Intel Xeon).", "r²SCAN single point with independent-particle optics (7 atoms, 336 k-points, 1 k-point for the optics, 38 empty bands): 21 s on 4 vCPUs (Intel Xeon).", "Together these used 19 vCPU-minutes."]}}